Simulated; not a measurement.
{"formula": "CeYS2F2", "space_group": "P4mm", "property": "plasma frequency and Fermi velocity", "method": {"name": "r²SCAN", "program": "The DFT code and BoltzTraP2 26.3.1", "known_error": "In our tests on 28 metals, its plasma frequencies missed the measured ones by 13% in the median and were mostly too high, most of all in the magnets Fe and FeSn, at 1.7 and 2.6 times the measured."}, "notes": ["These are the figures of the magnetic order that is given, and can change much with that order.", "Where Ce's 4f states lie at the Fermi level, their correlation can make the real velocity and plasma frequency far lower.", "The remaining notes are on the crystal's structure and ground state.", "r²SCAN leaves the 4f electron of trivalent Ce at the Fermi level, which can make an insulator a metal. A partly filled 4f shell has several states in r²SCAN, and a calculation can end in one that is up to 0.1 eV per atom above the lowest.", "Without a U, r²SCAN can turn an insulating oxide or halide with moments into a metal.", "r²SCAN can give a metal moments that are too large, or that the real one lacks, and can choose the wrong order."], "caution": "Some of these results are doubtful; see the notes after them.", "structure": {"cell": {"a": 3.883, "c": 6.912}, "sites": [["Ce", "1a", 0, 0, 0], ["Y", "1b", 0.5, 0.5, 0.458], ["S", "1a", 0, 0, 0.5755], ["S", "1b", 0.5, 0.5, 0.8694], ["F", "2c", 0.5, 0, 0.2369]], "relaxed_in": "r²SCAN", "starting_structure": "a calculated one from the Open Quantum Materials Database"}, "values": {"plasma_frequency_eV": null, "rms_fermi_velocity_1e5_m_per_s": null, "resistivity_times_mean_free_path_1e-16_ohm_m2": null, "spin_polarisation_of_current_percent": null}, "ground_state": {"method": "r²SCAN", "program": "dft", "energy_above_hull_meV_per_atom": 20, "magnetic_order": "ferromagnetic", "kind_of_order_is_decided_in_this_method": false}, "notes_on_the_results": {"notes": ["BoltzTraP2 interpolated the bands from 785 irreducible k-points. The sums over the Fermi surface are at 300 K, without spin–orbit coupling, averaged over magnetic domains. The plasma frequency is Drude's, unscreened. All electrons are taken to have one mean free path λ, which isn't calculated. Correlations that make electrons heavier are left out. The figures below failed a check, so they are only a guide, and aren't given as values.", "The plasma frequency is 0.23 eV in the ab plane and 0.10 along c, with a root mean square of 0.20. The root-mean-square velocity is 1.67 × 10⁵ m/s.", "The resistivity times λ is 1900 × 10⁻¹⁶ Ω m² in the ab plane and 11000 along c, with a harmonic mean of 2600. A product of over 999 isn't given as a value, since it is only rough, and the k-mesh's noise can make it far too low.", "The mean plasma frequency is 0.20 eV for the majority spin and 0.01 eV for the minority spin, which add in squares. In these sums the two spins have 0.01 and 0.00 states per eV and atom. With one relaxation time, the current's spin polarisation is 99%, in favour of the majority spin.", "With under 0.02 states per eV and atom at the Fermi level the sums are unsure, since the k-meshes may miss or misjudge such small pockets of carriers. The valence and conduction bands overlap by next to nothing, if at all, so the number of carriers depends strongly on the temperature.", "A plasma frequency under 0.2 eV may be mostly the k-mesh's noise.", "The remaining notes are on the crystal's structure and ground state.", "The magnetic order is undecided, since the lowest states are too close to rank with confidence."]}, "run_times": {"this_property": ["r²SCAN single point with band energies, 5 runs (6 atoms, 810 k-points, spin-polarised): from 25 s (bands at 320 k-points) to 79 s (bands at 323 k-points) on 16 vCPUs, summing to 4.5 min.", "BoltzTraP2, band interpolation and Boltzmann transport, 3 runs (6 atoms, 3 bands): from 2 s (129 irreducible k-points) to 4 s (785 irreducible k-points) on 4 vCPUs (Intel Xeon), summing to 8 s.", "Together these used 72 vCPU-minutes."]}}